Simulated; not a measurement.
{"formula": "La2YMg", "space_group": "I4/mmm", "property": "orbital make-up of the electronic states", "method": {"name": "r²SCAN, with Löwdin's projections of the states", "program": "our DFT code", "known_error": "In our tests on 61 crystals, our DFT code and VASP agreed within 0.05 eV on a centre and 1 point on a share nine times in ten, but another choice of orbitals often changes a share by 10 to 60% of itself, and typically moves a centre by 0.1 eV, or by 0.3 for an early metal's d and 0.7 for a metal's p."}, "notes": ["Our DFT code projects the states on free atoms' orbitals, made orthogonal by Löwdin's method, and our own script averages over energy, so counts and shares are approximate.", "The remaining notes are on the crystal's structure and ground state.", "r²SCAN can give a metal moments that are too large, or that the real one lacks, and can choose the wrong order."], "caution": "Some of these results are doubtful; see the notes after them.", "values": {"filled_shells": null, "shares_at_the_fermi_level_percent": null}, "structure": {"cell": {"a": 5.418, "c": 18.4}, "sites": [["La", "4c", 0, 0.5, 0], ["La", "4e", 0, 0, 0.139], ["Y", "4e", 0, 0, 0.3579], ["Mg", "4d", 0, 0.5, 0.25]], "relaxed_in": "r²SCAN", "starting_structure": "a calculated one from the Alexandria database"}, "ground_state": {"method": "r²SCAN", "program": "our DFT code", "energy_above_hull_meV_per_atom": 16, "magnetic_order": "antiferromagnetic"}, "notes_on_the_results": {"notes": ["A run for this analysis departs from the ground state's: a moment differs by 0.22 μB. So one of the two isn't converged, or they are in different states. For that reason its figures, which follow, don't count as the crystal's values. Filled states per atom, of the shells that this analysis covers, with their centre, and in brackets their mean energies around the 10% and the 90% mark: La 5d, 2.5 electrons at −0.88 eV (−2.12 to −0.18); La 4f, 0.1 electrons at −0.49 eV (−1.34 to −0.07); Y 4d, 2.0 electrons at −0.84 eV (−2.29 to −0.15). Energies are from the Fermi level, and states are counted down to −12 eV, or −17 for La 5d and Y 4d. A shell may have gaps between its marks, and a little weight in a distant band can pull either one far out. The d shells of La and Y are wide enough to take in part of their neighbours' states, so their counts can be too high. The f shell of La is empty in the free atom, so what is counted in it is mixed in from other states, and depends much on the projection.", "A run for this analysis departs from the ground state's: a moment differs by 0.22 μB. So one of the two isn't converged, or they are in different states. For that reason its figures, which follow, don't count as the crystal's values. States at the Fermi level, per eV and per atom of each element: La 5d 1.009, La 4f 0.102 and Y 4d 0.962. So the states there are 55% La 5d, 6% La 4f, 26% Y 4d and 13% in other orbitals. The d shells of La and Y are wide enough to take in part of their neighbours' states, so their shares can be too high. The f shell of La is empty in the free atom, so its share depends much on the projection. All the states, of both spins, per eV and atom: 0.918 at the Fermi level. Below it they average 1.310 over 0.3 eV and 1.207 over 1.5 eV, and above it 1.231 and 1.258. Within 1.5 eV of the Fermi level, and averaged over about 0.1 eV, that density is highest (2.15) at the upper end of that range. It is lowest (0.60) at the lower end of that range."]}, "run_times": {"this_property": ["Our DFT code, r²SCAN single point with density of states, 4 runs (16 atoms, 900-point k-mesh for the density of states, spin-polarised): from 2.1 min (5×5×5 k-mesh) to 3.8 min (448 k-points) on 16 vCPUs (AMD EPYC), summing to 12 min."]}}